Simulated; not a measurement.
{"formula": "Rb6OTe2", "space_group": "P-3m1", "property": "relaxed structure and formation energy", "method": {"name": "r²SCAN+rVV10", "program": "dft"}, "notes": ["A learned potential took the relaxation's first steps, and DFT finished it. No distortion of lower symmetry was looked for, except any that an order of spins or orbitals brings, so the crystal may be unstable against one.", "The values with spin–orbit coupling rest on a further run, with no atom moved. All the others leave it out.", "The hull is built from a list of measured and predicted phases of these elements, in the same method. Most of those were relaxed by a learned potential and then loosely by DFT, which in a few left the potential's cell as it was.", "The formation energy is relative to bcc Rb, O₂ molecules and trigonal Te.", "Our list of phases has no other structure of this formula, so none was compared.", "The gap in r²SCAN+rVV10 is typically 20 to 30% too narrow, by our tests."], "structure": {"cell": {"a": 7.793, "c": 6.181}, "sites": [["Rb", "6i", 0.1718, 0.8282, 0.2268], ["O", "1a", 0, 0, 0], ["Te", "2d", "1/3", "2/3", 0.7383]], "relaxed_in": "r²SCAN+rVV10", "before_relaxation": {"source": "a calculated one from the Alexandria database", "space_group": "P-3m1", "cell": {"a": 7.99, "c": 6.317}, "sites": [["Rb", "6i", 0.171, 0.829, 0.2247], ["O", "1a", 0, 0, 0], ["Te", "2d", "1/3", "2/3", 0.7392]]}}, "values": {"formation_energy_eV_per_atom": -1.215, "energy_above_hull_meV_per_atom": 0, "cohesive_energy_eV_per_atom": 2.64, "band_gap_eV": 1.83, "gap_is_direct": true, "least_direct_gap_eV": 1.83, "density_g_per_cm3": 4.0, "volume_Å3_per_atom": 36.12, "magnetic_order": "none", "formation_energy_with_spin_orbit_eV_per_atom": -1.212, "band_gap_with_spin_orbit_eV": 1.77, "least_direct_gap_with_spin_orbit_eV": 1.77, "dimensions_of_bonding": 3, "is_polar": false, "nearest_neighbours_Å": {"Rb–O": 2.71, "Rb–Te": 3.72}, "neighbours": {"Rb": "1 O at 2.71 Å, 4 Rb (2 at 3.64 and 2 at 3.78 Å) and 4 Te (1 at 3.72, 1 at 3.84 and 2 at 3.90 Å)", "O": "6 Rb at 2.71 Å [ORb₆ octahedron, angles 84 to 96°]", "Te": "12 Rb (3 at 3.72, 3 at 3.84 and 6 at 3.90 Å) [TeRb₁₂ anticuboctahedron]"}, "lowest_mixture_of_other_formulas": [{"formula": "Rb4OTe", "space_group": "Cmcm", "share_of_atoms": 0.667, "formation_energy_eV_per_atom": -1.173, "structure_is_from": "Alexandria"}, {"formula": "Rb2Te", "space_group": "Pnma", "share_of_atoms": 0.333, "formation_energy_eV_per_atom": -1.198, "structure_is_from": "the Materials Project"}], "energy_above_that_mixture_meV_per_atom": -34}, "notes_on_the_results": {"notes": ["The relaxed crystal is itself among the listed phases, one from Alexandria.", "No moments survive from a start with parallel spins.", "The band gap is direct, at Γ. The valence bands are as high at L, to within 0.01 eV."], "on_the_method": {"known_error": "On compounds with a large volume per atom in our tests, it missed measured formation enthalpies by 0.06 eV per atom and volumes by 1.7% on average. Its competing phases and elements may have used any of our builds. Put on one zero, their energies agreed within 0.13 meV per atom in nine of ten, but about one magnetic run in fifty ended in another state."}}, "run_times": {"relaxation_and_ground_state": ["The learned potential PET-MAD, first guess at the structure, which DFT may not use (9 atoms): 14 s on 4 vCPUs (AMD EPYC).", "r²SCAN+rVV10 single point, 2 runs (9 atoms, 36 k-points): 4 s and 12 s (spin-polarised) on 4 vCPUs.", "r²SCAN+rVV10 relaxation (9 atoms, 36 k-points, 6 steps): 11 s on 4 vCPUs (AMD EPYC).", "r²SCAN+rVV10 relaxation (9 atoms, 150 k-points, 2 steps): 6 s on 16 vCPUs (AMD EPYC).", "r²SCAN+rVV10 single point with band energies (9 atoms, 36 k-points, bands at 51 k-points): 6 s on 16 vCPUs (AMD EPYC).", "r²SCAN+rVV10 single point with band energies (9 atoms, 36 k-points, bands at 30 k-points): 8 s on 4 vCPUs (AMD EPYC).", "r²SCAN+rVV10+SOC single point with band energies (9 atoms, 36 k-points, bands at 9 k-points): 5 s on 16 vCPUs (AMD EPYC).", "Together these used 7.8 vCPU-minutes."]}}